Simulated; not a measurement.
{"formula": "BaMoF7", "space_group": "P2_1/m", "property": "refractive index and optical absorption", "method": {"name": "r²SCAN+U by independent particles, moved to HSE06's gap, without excitons, local fields, phonons or spin–orbit coupling", "program": "dft", "known_error": "We have no test on magnets, and in our tests on 54 other crystals with direct gaps over 1.2 eV, it missed the refractive index measured below the gap by 3% on average."}, "notes": ["In a magnet one shift for all transitions is crude, and those within an ion's own shell, which colour many such crystals, are missing.", "The onsets share the error of HSE06's gap. In our one test on a magnet of a 4d or 5d metal HSE06's gap was about 2 eV wider than the measured one, and in 44 magnetic insulators of 3d metals it missed by 0.7 eV on average.", "Coordinates of k are in the reciprocal axes of the conventional cell.", "The remaining notes are on the crystal's structure and ground state.", "The gap in r²SCAN+U may be too narrow, but a U on Mo or W can also open a gap in a crystal that is really a metal.", "r²SCAN+U can choose the wrong magnetic order, or give one to a crystal that really has none.", "A U can give moments to a compound with one d electron that really has none, as it does the metal SrVO₃, and VO₂, whose ions really pair."], "caution": "Some of these results are doubtful; see the notes after them.", "values": {"refractive_index_at_long_wavelengths": 1.66, "electronic_permittivity": 2.77, "refractive_index_at_589_nm": 1.7, "refractive_index_at_589_nm_by_polarisation": {"at 10° from a": 1.68, "at 14° from c": 1.71, "along b": 1.72}, "birefringence_at_long_wavelengths": 0.021, "birefringence_at_589_nm": 0.036, "abbe_number": null, "onset_of_direct_absorption_at_1_per_μm_eV": 4.66, "onset_above_band_gap_eV": 2.6, "onset_of_direct_absorption_at_10_per_μm_eV": 5.72, "direct_absorption_at_589_nm_per_μm": 0.094, "efficiency_of_an_ideal_solar_cell_0.5_μm_thick_by_direct_absorption_percent": 2.6}, "structure": {"cell": {"a": 5.006, "b": 7.483, "c": 6.909, "beta": 94.16}, "sites": [["Ba", "2e", 0.0351, 0.25, 0.3015], ["Mo", "2e", 0.4556, 0.25, 0.776], ["F", "2e", 0.1513, 0.25, 0.9329], ["F", "2e", 0.5789, 0.25, 0.5125], ["F", "2e", 0.6144, 0.25, 0.0428], ["F", "4f", 0.1984, 0.0802, 0.6439], ["F", "4f", 0.3272, 0.5408, 0.2062]], "relaxed_in": "r²SCAN+U (U = 2.7 eV on Mo)", "starting_structure": "a guess, made by putting other elements into another crystal's structure, and relaxing or resizing it with learned potentials"}, "ground_state": {"method": "r²SCAN+U", "program": "dft", "energy_above_hull_meV_per_atom": 0, "magnetic_order": "ferromagnetic", "kind_of_order_is_decided_in_this_method": false}, "notes_on_the_results": {"notes": ["Every transition is moved up by 0.52 eV, which makes the least direct gap 2.10 eV, as in HSE06. The band gap in HSE06 is 2.06 eV, and without phonons nothing is absorbed between the two.", "The transition across r²SCAN+U's least direct gap, at a point near k = (0.04, 0, −0.44), is forbidden or nearly so: its Kane energy 2|p|²/m is under 0.01 eV. No transition at that point up to 3.0 eV higher has a mean Kane energy of 1 eV.", "Direct absorption that is under 1 per μm, but can still matter in a thick piece, begins at the least direct gap of 2.10 eV.", "Some polarisation reaches 1 per μm at 2.17 eV, and each has done so by 4.83 eV. But they don't all reach it at once until 5.01 eV.", "Up to 9 eV, the mean ε₂, smoothed, has peaks of 1.3 at 6.1 eV, 1.5 at 6.9 eV, 2.2 at 7.9 eV and 2.6 at 8.5 eV.", "Light of 589 nm lies above the direct gap, so the index there is the real part of a complex one, which we haven't tested and which can change fast with the wavelength. The mean index rises by 0.0052 from 656 to 486 nm, for an Abbe number of 134.8, which doesn't count, since the crystal absorbs at or near those wavelengths.", "Sunlight (AM1.5G) offers 13.3 mA/cm² above the band gap of 2.06 eV, of which a film 500 nm thick on a mirror, with no reflection at its front, absorbs 1.7. With only the radiative loss of a perfect absorber with that gap, a film's efficiency would be 2.6%.", "The remaining notes are on the crystal's structure and ground state.", "Learned potentials relaxed some other structures of this formula and put them higher, and DFT didn't calculate them, so one may still be lower.", "The magnetic order is undecided, since the lowest states are too close to rank with confidence.", "The gap depends on the order: in r²SCAN+U and on the same k-points, another state, with opposed spins and no net moment, has a gap that is 0.06 eV wider."]}, "run_times": {"this_property": ["HSE06 single point with band energies (18 atoms, 36 k-points, bands at 7 k-points, spin-polarised): 53 s on 16 vCPUs (AMD EPYC).", "r²SCAN+U single point with independent-particle optics, 2 runs (18 atoms, 160 k-points, spin-polarised): 39 s (1 k-point for the optics, 47 empty bands) and 33 min (76 empty bands) on 16 vCPUs (AMD EPYC).", "Together these used 9.3 vCPU-hours."]}}